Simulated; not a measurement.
{"formula": "RuPt8", "space_group": "I4/mmm", "property": "Bader charges", "method": {"name": "r²SCAN, with Bader's analysis of the density", "program": "our DFT code", "known_error": "In our tests on over 100 crystals, our DFT code's and VASP's mean charges of an element differed by 0.01 e in the median, and by about 0.3 e at most, in perchlorates, where our DFT code's match a calculation with all the electrons."}, "notes": ["A Bader charge is not an oxidation state: in a salt it's usually smaller, and in an alloy it also counts how the atoms share the space.", "Our own script averages the atoms' charges, and gives any maximum of the density on a bond between two like atoms of a non-metal or metalloid to those atoms.", "Electrons between the atoms, as in an electride, count as an atom's unless the density has a maximum there.", "The values leave out spin–orbit coupling.", "The remaining notes are on the crystal's structure and ground state.", "The magnetic orders were compared without spin–orbit coupling, which is strong on Ru, and can change which is lowest.", "r²SCAN can give a metal moments that are too large, or that the real one lacks, and can choose the wrong order."], "values": {"mean_charges_e": {"Ru": 0.65, "Pt": -0.08}, "mean_basin_volumes_Å3": {"Ru": 12.9, "Pt": 15.6}}, "structure": {"cell": {"a": 8.353, "c": 3.937}, "sites": [["Ru", "2a", 0, 0, 0], ["Pt", "8h", 0.3364, 0.3364, 0], ["Pt", "8i", 0.3307, 0, 0]], "relaxed_in": "r²SCAN", "starting_structure": "a calculated one, made by putting other elements into a structure from the Materials Project or the Crystallography Open Database and relaxing it with the learned potential PET-OMat"}, "ground_state": {"method": "r²SCAN", "program": "our DFT code", "energy_above_hull_meV_per_atom": 0, "magnetic_order": "ferromagnetic"}, "run_times": {"this_property": ["Our DFT code, r²SCAN single point with Bader charges (9 atoms, 648 k-points, spin-polarised): 93 s on 4 vCPUs (AMD EPYC)."]}}